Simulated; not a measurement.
{"formula": "K2Li2SrF7", "space_group": "C2/m", "property": "orbital make-up of the electronic states", "method": {"name": "r²SCAN, with Löwdin's projections of the states", "program": "our DFT code", "known_error": "In our tests on 61 crystals, our DFT code and VASP agreed within 0.05 eV on a centre and 1 point on a share nine times in ten, but another choice of orbitals often changes a share by 10 to 60% of itself, and typically moves a centre by 0.1 eV, or by 0.3 for an early metal's d and 0.7 for a metal's p."}, "notes": ["Our DFT code projects the states on free atoms' orbitals, made orthogonal by Löwdin's method, and our own script averages over energy, so counts and shares are approximate.", "A shell's centre is the mean energy of the middle 80% of its filled states, over all its element's atoms, and its marks are the means around their 10% and 90% points. Its count includes its share of the bonds, so a formally empty shell has one too.", "What a shell has below the lowest energy that is counted, as in the 2s bands of N, O and F, is left out, so its count can be short.", "Energies are from the valence-band top, and states are counted down to −12 eV, or −17 for K 3p. A shell may have gaps between its marks, so its centre is a mean and needn't be a level. Weight in a distant band can pull a mark far out, and the centre too.", "The shares of the highest filled and the lowest empty state are means over any states that are degenerate with them. Those within 0.3 eV can differ, since a flatter band nearby can outweigh that state.", "The rest of the states lies in shells that aren't named, such as most elements' outer s, or in no orbital, as between the atoms. Most metals' empty p shells aren't projected on, so their neighbours' counts and shares take in part of that weight.", "The empty d shell of Sr is projected on for the shares, and not for the counts.", "The d shell of Sr is wide enough to take in part of the neighbours' states, so its weight in the filled states can be too high.", "The remaining notes are on the crystal's structure and ground state.", "Where the moments lie on non-metals, the gap in r²SCAN can be far narrower than a hybrid functional's.", "r²SCAN can choose the wrong magnetic order, or give one to a crystal that really has none."], "caution": "The crystal's structure or ground state is in some doubt; see the notes after the results.", "structure": {"cell": {"a": 20.834, "b": 3.985, "c": 3.818, "beta": 97.49}, "sites": [["K", "4i", 0.1822, 0, 0.1928], ["Li", "4i", 0.3998, 0, 0.3833], ["Sr", "2a", 0, 0, 0], ["F", "2d", 0, 0.5, 0.5], ["F", "4i", 0.0851, 0, 0.6039], ["F", "4i", 0.3095, 0, 0.2893], ["F", "4i", 0.4209, 0, 0.8885]], "relaxed_in": "r²SCAN", "starting_structure": "a calculated one from the Alexandria database"}, "values": {"filled_shells": {"K 3p": {"electrons_per_atom": 6.0, "centre_eV": -9.44, "lower_mark_eV": -9.6, "upper_mark_eV": -9.3}, "F 2p": {"electrons_per_atom": 5.7, "centre_eV": -1.14, "lower_mark_eV": -2.8, "upper_mark_eV": -0.2}}, "shares_within_0.3_eV_of_the_valence_band_top_percent": {"F 2p": 98, "the rest": 2}, "shares_within_0.3_eV_of_the_conduction_band_bottom_percent": {"F 2p": 99, "the rest": 1}, "shares_of_the_highest_filled_state_percent": {"F 2p": 99, "the rest": 1}, "shares_of_the_lowest_empty_state_percent": {"F 2p": 99, "the rest": 1}, "other_spins_edge_below_the_valence_band_top_eV": 0.1, "other_spins_edge_above_the_conduction_band_bottom_eV": 7.86, "top_and_bottom_have_opposite_spins": false}, "ground_state": {"method": "r²SCAN", "program": "our DFT code", "energy_above_hull_meV_per_atom": 39, "magnetic_order": "ferromagnetic", "kind_of_order_is_decided_in_this_method": false}, "notes_on_the_results": {"notes": ["The highest energy at which K 3p holds most of the states is −9.29 eV, and the next band begins 5.15 eV above that.", "The remaining notes are on the crystal's structure and ground state.", "The crystal's relaxation began in space group I4/mmm with 12 atoms in the primitive cell, and didn't keep that symmetry.", "The magnetic order is undecided, since the lowest states are too close to rank with confidence.", "The gap depends on the order: in r²SCAN and on the same k-points, another state, with opposed spins and no net moment, has a gap that is 0.07 eV wider."]}, "run_times": {"this_property": ["Our DFT code, r²SCAN single point with density of states, 2 runs (48 atoms, 192 k-points, 784-point k-mesh for the density of states, spin-polarised): 16 to 17 min each on 16 vCPUs (Intel Xeon).", "Of these, the runs added for the analysis of the shells (methods run: r²SCAN) used 4.6 vCPU-hours.", "Of these, the runs added for the analysis of the band edges (methods run: r²SCAN) used 4.4 vCPU-hours.", "A calculation may also rest on runs that weren't added for it."]}}